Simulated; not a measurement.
{"formula": "Zr4BN3", "space_group": "Pm-3m", "property": "dilute substitutional solute", "of": {"solute": "Nb", "on_the_site_of": "Zr"}, "method": {"name": "r²SCAN supercell, relaxed in a fixed cell and corrected for its strain", "program": "dft", "known_error": "In pure non-magnetic metals, plain r²SCAN missed 22 measured heats of solution by 0.13 eV on average and up to 0.5, 32 changes of volume by 0.6 Å³ and up to 3.8, with transition metals' the worst, and 18 bindings with a vacancy by 0.07 eV and up to 0.2, and all three heats at saturation were 0.3 to 0.7 eV too high; no compound was checked."}, "notes": ["One atom of Nb took the place of one of Zr in a supercell of 64 atoms that repeats every 9.3 Å, and the atoms were relaxed in the fixed cell. Each of two unlike sites was calculated.", "An element's sites are numbered in the order in which the structure lists them."], "caution": "Some of these results are doubtful; see the notes after them.", "structure": {"cell": {"a": 4.657}, "sites": [["Zr", "1a", 0, 0, 0], ["Zr", "3c", 0, 0.5, 0.5], ["B", "1b", 0.5, 0.5, 0.5], ["N", "3d", 0.5, 0, 0]], "relaxed_in": "r²SCAN", "starting_structure": "a calculated one from the Materials Project"}, "values": {"replaces": "Zr", "site": ["Zr", "3c", 0, 0.5, 0.5], "heat_of_solution_from_its_element_eV": 0.71, "chemical_potential_of_the_replaced_atom_for_that_heat_from_its_element_eV": -0.35, "heat_of_solution_at_saturation_eV": 0.99, "change_of_volume_Å3_per_solute_atom": -3.4, "strongest_binding_with_a_neighbouring_vacancy_that_is_not_rare_at_that_chemical_potential_eV": 0.07, "that_vacancy_is_of": "B"}, "ground_state": {"method": "r²SCAN", "program": "dft", "energy_above_hull_meV_per_atom": 21, "magnetic_order": "none"}, "notes_on_the_results": {"notes": ["Its heat of solution on Zr2 is 0.71 eV, counted from bcc Nb (space group Im-3m). By these energies the host lies above a mixture of other phases, and so can't grow in equilibrium. The conditions that those would set stand in for its growth, with a chemical potential, counted from the element at 0 K, of −0.35 eV for Zr. The heat would be 1.49 eV on Zr1. At saturation the heat on Zr2 is 0.99 eV, with chemical potentials, counted from the elements at 0 K, of −0.28 eV for Nb and −0.35 eV for Zr, in equilibrium with solid ZrB₂ from the Materials Project, solid ZrN from our own calculations, solid Zr₆BN₄ from our own calculations and solid NbB from the Materials Project. That heat depends on how stable solid ZrN and solid Zr₆BN₄ really are, for which only a predicted structure was used. The higher the heat at saturation, the less dissolves there. The other elements' sites weren't calculated, and may be cheaper. The host lies 21 meV per atom above its competing phases of other formulas, and is taken as level with them for the chemical potentials, which is a convention: setting them by the host and some of those phases could move a heat by many times that much.", "With the Nb on Zr2, relaxing moves the nearest atoms: 2 B by 0.04 Å inwards; 4 N by 0.01 Å outwards. The Nb stays on the site, and as nearest neighbours has 2 B at 2.28 Å and 4 N at 2.34 Å. By the cell's stress and the host's bulk modulus, each atom of Nb would shrink the crystal by 3.4 Å³, or 27% of a mean atom's volume. The Nb has next to no moment.", "On Zr1 the Nb would change the volume by −2.7 Å³, and has 6 N at 2.35 Å.", "Its binding energy with a vacancy of B at 2.33 Å is 0.07 eV, so they attract. There the Nb, which is on Zr2, moves 0.08 Å away from the empty site. With other neighbours it is 0.26 eV for N at 2.33 Å, 0.16 eV for Zr2 at 3.29 Å and −0.10 eV for Zr1 at 3.29 Å. Each is counted from the solute and the vacancy in cells of their own, with every cell corrected for its strain. A lone vacancy takes −0.66 eV on B, 0.20 eV on N, 3.04 eV on Zr1 and 4.81 eV on Zr2, in the growth for which the heat of solution is given. A kind that takes over 0.3 eV more than the cheapest is rare, and its binding doesn't count.", "A vacancy of N at 2.33 Å gains 0.26 eV beside the Nb, and alone takes only 0.20 eV in the growth for which the heat of solution is given. So by these energies the Nb would make its own vacancy, and dissolve more cheaply than the heat of solution says, which is for the lone atom.", "No site between the atoms was calculated. Each cell was relaxed again after the Nb, or a lone vacancy's neighbour, had been pushed 0.3 Å off its place, so that no symmetry could hold it. That gained no more than 0.02 eV. A lower form may still have been missed. Zero-point motion and the entropy of vibrations are left out."]}, "run_times": {"this_property": ["Choice of a supercell: 3 s on 16 vCPUs (AMD EPYC).", "r²SCAN single point (8 atoms, 2,048 k-points): 10 s on 4 vCPUs (Intel Xeon 6975P-C).", "r²SCAN single point, 2 runs (8 atoms, 2,048 k-points): 10 to 11 s each on 4 vCPUs (Intel Xeon).", "r²SCAN single point, 24 runs: from 13 s (63 atoms, 3×3×3 k-mesh, spin-polarised) to 5.8 min (63 atoms, 256 k-points) on 16 vCPUs, summing to 44 min.", "r²SCAN relaxation in a fixed cell, 30 runs (3×3×3 k-mesh): from 9 s (64 atoms, 3 steps) to 2.4 min (63 atoms, 5 steps) on 16 vCPUs, summing to 30 min.", "Together these used 20 vCPU-hours.", "Its runs, timed or not, include those on the perfect crystal, but not any shared ones behind its elements' energies and its competing phases."]}}